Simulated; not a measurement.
{"formula": "Ba2NiOsO6", "space_group": "Fm-3m", "property": "relaxed structure and formation energy", "method": {"name": "r²SCAN+U (U = 2.4 eV on Ni)", "program": "dft", "known_error": "On oxides and halides with a U in our tests, it missed measured formation enthalpies by 0.03 eV per atom and volumes by 1% on average. Its competing phases and elements may have used any of our builds. Put on one zero, their energies agreed within 0.13 meV per atom in nine of ten, but about one magnetic run in fifty ended in another state."}, "notes": ["A learned potential took the relaxation's first steps, and DFT finished it. No distortion of lower symmetry was looked for, except any that an order of spins or orbitals brings, so the crystal may be unstable against one.", "The energies of the metals with a U, and of O₂, F₂ and Cl₂, each have a shift that is fitted to measured formation enthalpies.", "The states at the Fermi level are averaged over about 0.1 eV.", "The formation energy is relative to bcc Ba, Ni's fitted energy, hcp Os and O₂'s fitted energy.", "The magnetic orders were compared without spin–orbit coupling, which is strong on Os, and can change which is lowest.", "r²SCAN+U can choose the wrong magnetic order, or give one to a crystal that really has none."], "caution": "Some of these results are doubtful; see the notes after them.", "structure": {"cell": {"a": 8.053}, "sites": [["Ba", "8c", 0.25, 0.25, 0.25], ["Ni", "4a", 0, 0, 0], ["Os", "4b", 0.5, 0.5, 0.5], ["O", "24e", 0.2601, 0, 0]], "relaxed_in": "r²SCAN+U (U = 2.4 eV on Ni)", "before_relaxation": {"source": "a calculated one from the Open Quantum Materials Database", "space_group": "Fm-3m", "cell": {"a": 8.049}, "sites": [["Ba", "8c", 0.25, 0.25, 0.25], ["Ni", "4a", 0, 0, 0], ["Os", "4b", 0.5, 0.5, 0.5], ["O", "24e", 0.258, 0, 0]]}}, "values": {"formation_energy_eV_per_atom": -2.152, "energy_above_hull_meV_per_atom": 0, "band_gap_eV": 0.0, "states_at_fermi_level_per_eV_per_atom": 0.6, "unenhanced_sommerfeld_coefficient_mJ_per_K2_per_mol_of_atoms": 1.41, "density_g_per_cm3": 7.88, "volume_Å3_per_atom": 13.05, "magnetic_order": "ferromagnetic", "kind_of_order_is_decided_in_this_method": true, "net_moment_μB_per_formula_unit": 4.0, "formation_energy_with_spin_orbit_eV_per_atom": -2.156, "band_gap_with_spin_orbit_eV": 0.0, "states_at_fermi_level_with_spin_orbit_per_eV_per_atom": 0.52, "dimensions_of_bonding": 3, "is_polar": false, "nearest_neighbours_Å": {"Os–O": 1.93, "Ni–O": 2.09, "Ba–O": 2.85}, "neighbours": {"Ba": "12 O at 2.85 Å [BaO₁₂ cuboctahedron]", "Ni": "6 O at 2.09 Å [NiO₆ octahedron]", "Os": "6 O at 1.93 Å [OsO₆ octahedron]", "O": "1 Os at 1.93 Å, 1 Ni at 2.09 Å (Os–O–Ni 180°) and 4 Ba at 2.85 Å"}, "shortest_distances_of_other_pairs_Å": {"Ba–Ni": 3.49, "Ba–Os": 3.49}, "lowest_mixture_of_other_formulas": [{"formula": "Ba3NiOs2O9", "space_group": "P6_3/mmc", "share_of_atoms": 0.321, "formation_energy_eV_per_atom": -2.163, "structure_is_from": "OQMD"}, {"formula": "Ba11Os4O24", "space_group": "I4_1/a", "share_of_atoms": 0.279, "formation_energy_eV_per_atom": -2.455, "structure_is_from": "the Materials Project"}, {"formula": "Ba4NiOs2O12", "space_group": "R-3m", "share_of_atoms": 0.271, "formation_energy_eV_per_atom": -2.199, "structure_is_by_analogy": true}, {"formula": "NiO", "space_group": "Fm-3m", "share_of_atoms": 0.129, "formation_energy_eV_per_atom": -1.234, "structure_is_from": "the Materials Project"}], "energy_above_that_mixture_meV_per_atom": -17}, "measured": ["Measured on Ba2NiOsO6 (P-3m1): saturation moment per atom 0.071 μB (powder, 5 K, SQUID isothermal magnetization).", "Measured on Ba2NiOsO6 (P-3m1): volume 13.36 Å³/atom (diffraction)."], "notes_on_the_results": {"notes": ["The values with spin–orbit coupling rest on a further run, with no atom moved and the spins started along c. All the others leave it out. The coupling's change in the states at the Fermi level is only rough, above all near a band's edge, since its tetrahedra aren't corrected for the bands' curvature.", "The hull is built from a list of measured and predicted phases of these elements, in the same method. Most of those were relaxed by a learned potential and then loosely by DFT, which in a few left the potential's cell as it was. Where a further search of such a phase's structure and magnetic order ended lower and lowers the hull, that result counts.", "Through its 12 O, Ba shares faces with 6 Ba, 4 Ni and 4 Os, and corners with 12 Ba. Through its 6 O, Ni shares faces with 8 Ba, and corners with 6 Os. Through its 6 O, Os shares faces with 8 Ba, and corners with 6 Ni.", "Another structure of this formula, a measured one (COD 1528935) in space group P-3m1, lies 4 meV per atom above the crystal, which counts as a tie, and its volume is about 3% larger.", "The relaxed crystal is itself among the listed phases, one from our own calculations.", "The Os ions lie on a symmetry axis and, by a rough count from the net moment, may have their d level partly filled. Uniform strains that split it led to no clearly lower state, but no run started from a Jahn–Teller distortion that alternates from ion to ion. So r²SCAN+U could have missed a gap that needs such a distortion, or an order of the orbitals or charges.", "Occupations of the d shells' natural orbitals, out of 1 for each spin, with U = 2.4 eV on Ni: Ni, majority 1.00 × 3, 0.99 × 2 and minority 0.99 × 3, 0.13 × 2.", "The electrons with a U may settle in several states, and this is the lowest that a search found in this cell.", "The crystal comes out as a metal with its U, which suits insulators: a U favours moments, and an order of charges or orbitals that would open a gap can be missed."]}, "run_times": {"relaxation_and_ground_state": ["r²SCAN+U single point, 22 runs: from 7 s (10 atoms, 4×4×4 k-mesh, spin-polarised) to 43 s (20 atoms, 108 k-points, spin-polarised, light settings) on 4 vCPUs, summing to 5.9 min.", "r²SCAN+U single point, 6 runs (spin-polarised): from 14 s (40 atoms, 54 k-points, light settings) to 41 s (40 atoms, 216 k-points) on 16 vCPUs (AMD EPYC), summing to 2.9 min.", "r²SCAN+U search for the lowest filling of the orbitals, 2 runs (10 atoms, 3×3×3 k-mesh, spin-polarised, light settings): 7 to 21 s each on 4 vCPUs (Intel Xeon).", "r²SCAN+U relaxation, 4 runs (spin-polarised): from 10 s (10 atoms, 7×7×7 k-mesh, 5 steps) to 32 s (20 atoms, 432 k-points, 5 steps) on 16 vCPUs (AMD EPYC), summing to 86 s.", "r²SCAN+U single point with band energies (10 atoms, 864 k-points, bands at 72 k-points, spin-polarised): 13 s on 16 vCPUs (AMD EPYC).", "r²SCAN+U single point with band energies (10 atoms, 864 k-points, bands at 5 k-points, spin-polarised): 25 s on 4 vCPUs (Intel Xeon).", "r²SCAN+U single point with density of states (10 atoms, 5×5×5 k-mesh, 10×10×10 k-mesh for the density of states, spin-polarised): 19 s on 4 vCPUs (Intel Xeon).", "r²SCAN+U+SOC single point with density of states (10 atoms, 5×5×5 k-mesh, 10×10×10 k-mesh for the density of states): 46 s on 16 vCPUs (AMD EPYC).", "Together these used 1.9 vCPU-hours."]}}